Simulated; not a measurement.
{"material": "amorphous Y₀.₈Zr₀.₂O₁.₆ on GaN", "family": "amorphous insulators on GaN and silicon carbide", "design": {"channel": "GaN", "host": "Y", "guest": "Zr", "share": 0.2, "nitrogen": 0}, "what": "one cell of amorphous Y₀.₈Zr₀.₂O₁.₆", "formula": "Y32Zr8O64", "method": "Quenched from the melt with the learned potential PET-MAD, which also gave the vibrations, and relaxed with its cell in r²SCAN (our DFT code). The gap with vibrations is from one snapshot, so its difference from the gap at rest is noisy. A gap is at Γ. It passes over one filled level for every 20 anions, and up to as many empty ones that are spread over fewer than ten atoms. The optical permittivity is from r²SCAN in VASP.", "check_against_measurements": {"summary": "Barriers for holes were compared with 18 photoemission values from three groups, mostly of simple oxides on GaN. A change of insulator within one group's values was 0.63 eV off, against 1.03 eV for predicting no change, but among the metal oxides alone it was hardly better than predicting no change. Barriers for electrons failed the same check (1.6 eV off, no better than no change), and oxynitrides, the interface's own dipole and the other properties are unchecked.", "properties": {"barrier for holes": {"bar": "missed, with an error in a change of 0.63 eV, where 0.5 was allowed and predicting no change gives 1.03", "least_change_taken_as_resolved": "0.65 eV"}}, "failed": {"barrier for electrons": "an error in a change of 1.63 eV, against a bar of 0.50 and 1.60 for predicting no change"}}, "known_limit": "Against 12 measured cases on GaN and SiC, ten of this method's conduction edges were within about 0.8 eV, as often high as low. MgO's was about 3 eV too low, and that of an oxide of Al and Ti 1.5 eV too high. So a change in the barrier for electrons between insulators was no better than predicting none.", "caveats": ["By our own rule, a cell is partly crystallised if its cations' strongest Bragg peak is over half a perfect crystal's. Glassy ones have 0.15 to 0.4 of it, and some lie between.", "The hybrid's gaps of these glasses can miss those of real films by about 2 eV either way. Silica's is 9.9 eV against a measured 8.9 (Afanas'ev and Stesmans, 2000), and MgO's barriers on GaN are 2.3 eV for holes and 0.1 for electrons, against a measured 1.2 and 2.8 (Supardan and colleagues, 2019)."], "quench_ps": 14.1, "partly_crystallised": false, "density_g_cm3": 4.963, "optical_permittivity_zz": 3.851, "gap_ev": {"r2scan": 4.195, "hse06": 5.195, "dielectric_dependent_pbe0": 6.023, "dielectric_dependent_pbe0_with_vibrations": 5.696}, "cations": {"Y": {"anions_around": 6.375, "median_bond_angstrom": 2.305}, "Zr": {"anions_around": 5.875, "median_bond_angstrom": 2.101}}, "largest_force_left_ev_angstrom": 0.044, "structure_from_learned_potential": {"lattice_angstrom": [[11.567, 0.0, 0.0], [0.0, 11.567, 0.0], [0.0, 0.0, 11.567]], "sites_fractional": [["O", 0.0109, 0.5263, 0.539], ["O", 0.7644, 0.2349, 0.0864], ["Y", 0.6103, 0.7827, 0.5983], ["O", 0.4832, 0.93, 0.6708], ["Y", 0.4278, 0.4403, 0.3148], ["Zr", 0.696, 0.4024, 0.1398], ["O", 0.3551, 0.7303, 0.1299], ["O", 0.0524, 0.9905, 0.5349], ["Zr", 0.3776, 0.9749, 0.5246], ["O", 0.2417, 0.1795, 0.9552], ["O", 0.6095, 0.1658, 0.6143], ["Zr", 0.7694, 0.2511, 0.6702], ["Y", 0.6246, 0.2092, 0.424], ["O", 0.7168, 0.9308, 0.682], ["O", 0.9676, 0.7835, 0.5885], ["Y", 0.6186, 0.1318, 0.1401], ["Y", 0.2158, 0.6328, 0.2132], ["O", 0.0241, 0.9578, 0.1521], ["Y", 0.4316, 0.8348, 0.261], ["O", 0.7723, 0.9586, 0.1177], ["Y", 0.6186, 0.4834, 0.5929], ["Zr", 0.1569, 0.431, 0.5611], ["Y", 0.93, 0.8031, 0.0919], ["Y", 0.9795, 0.6753, 0.3946], ["O", 0.8998, 0.9799, 0.3507], ["Y", 0.6889, 0.6379, 0.327], ["O", 0.2737, 0.3777, 0.4435], ["O", 0.6244, 0.4608, 0.9895], ["Zr", 0.7492, 0.9079, 0.2932], ["O", 0.297, 0.948, 0.3606], ["O", 0.2706, 0.8464, 0.5947], ["Zr", 0.9761, 0.4639, 0.1438], ["O", 0.8546, 0.7498, 0.264], ["Y", 0.3606, 0.6878, 0.5169], ["O", 0.2437, 0.57, 0.6131], ["O", 0.4748, 0.0077, 0.175], ["Y", 0.3009, 0.3297, 0.0507], ["Y", 0.2586, 0.1445, 0.7763], ["O", 0.8116, 0.5824, 0.4625], ["O", 0.605, 0.294, 0.2458], ["O", 0.6159, 0.7955, 0.2195], ["Y", 0.1424, 0.311, 0.3028], ["Y", 0.0865, 0.6613, 0.9061], ["O", 0.7086, 0.6376, 0.6988], ["Y", 0.8884, 0.6252, 0.6437], ["O", 0.4436, 0.1233, 0.4251], ["O", 0.2865, 0.9579, 0.8629], ["Y", 0.8699, 0.2584, 0.9238], ["O", 0.9398, 0.587, 0.8169], ["O", 0.7475, 0.3452, 0.5173], ["O", 0.0487, 0.3063, 0.4798], ["O", 0.1215, 0.7638, 0.3213], ["Y", 0.3526, 0.5316, 0.7618], ["Y", 0.4023, 0.81, 0.8196], ["O", 0.2614, 0.0241, 0.1199], ["O", 0.3301, 0.4897, 0.1529], ["O", 0.9281, 0.2696, 0.7407], ["O", 0.5651, 0.6207, 0.4745], ["O", 0.3279, 0.2712, 0.2354], ["Y", 0.1167, 0.0142, 0.9861], ["O", 0.0425, 0.8368, 0.9247], ["O", 0.7095, 0.1736, 0.8285], ["O", 0.9797, 0.145, 0.0118], ["Y", 0.5449, 0.3205, 0.8617], ["Y", 0.4632, 0.5798, 0.051], ["O", 0.4557, 0.6757, 0.6864], ["O", 0.5278, 0.7139, 0.934], ["O", 0.5537, 0.962, 0.9107], ["O", 0.3937, 0.4397, 0.9237], ["O", 0.4512, 0.1575, 0.7939], ["Y", 0.1132, 0.8899, 0.6817], ["O", 0.1187, 0.3781, 0.1106], ["Y", 0.8574, 0.9462, 0.5447], ["Y", 0.895, 0.4099, 0.4141], ["O", 0.7085, 0.4, 0.76], ["Y", 0.9114, 0.1182, 0.1818], ["O", 0.7861, 0.7229, 0.9917], ["Y", 0.3946, 0.2692, 0.5696], ["O", 0.218, 0.3228, 0.6835], ["O", 0.9486, 0.3004, 0.2534], ["O", 0.8092, 0.489, 0.2422], ["Y", 0.6431, 0.8334, 0.0241], ["O", 0.2811, 0.1062, 0.5918], ["O", 0.487, 0.2232, 0.0284], ["Y", 0.0954, 0.9504, 0.3408], ["O", 0.474, 0.3999, 0.6938], ["O", 0.5743, 0.5281, 0.2094], ["O", 0.4731, 0.8376, 0.4548], ["O", 0.858, 0.4351, 0.0134], ["Zr", 0.3258, 0.097, 0.263], ["O", 0.5176, 0.3642, 0.4644], ["O", 0.7282, 0.8326, 0.4521], ["Y", 0.7558, 0.5668, 0.8832], ["O", 0.089, 0.0574, 0.7653], ["O", 0.342, 0.6135, 0.3509], ["Y", 0.0355, 0.1655, 0.6106], ["O", 0.1526, 0.128, 0.3055], ["O", 0.8544, 0.1323, 0.5685], ["O", 0.0496, 0.5153, 0.3055], ["Zr", 0.599, 0.0436, 0.7515], ["O", 0.0426, 0.6277, 0.0881], ["O", 0.2651, 0.6746, 0.8542], ["Y", 0.3985, 0.056, 0.9879], ["O", 0.6899, 0.0735, 0.3091]]}, "structure_after_r2scan": {"lattice_angstrom": [[11.619, 0.151, -0.033], [0.151, 11.448, 0.03], [-0.033, 0.03, 11.569]], "sites_fractional": [["O", 0.0116, 0.5229, 0.5412], ["O", 0.7592, 0.235, 0.086], ["Y", 0.6115, 0.7842, 0.5973], ["O", 0.4844, 0.9297, 0.6729], ["Y", 0.4324, 0.4375, 0.3119], ["Zr", 0.6952, 0.405, 0.1394], ["O", 0.3486, 0.7328, 0.122], ["O", 0.0535, 0.9839, 0.5363], ["Zr", 0.3768, 0.9749, 0.5259], ["O", 0.2391, 0.1798, 0.9554], ["O", 0.6075, 0.1699, 0.6146], ["Zr", 0.7681, 0.2496, 0.6705], ["Y", 0.6268, 0.2102, 0.4243], ["O", 0.7166, 0.9323, 0.6808], ["O", 0.9686, 0.7795, 0.5955], ["Y", 0.6135, 0.1343, 0.1402], ["Y", 0.2157, 0.6356, 0.2112], ["O", 0.0246, 0.9584, 0.1532], ["Y", 0.4301, 0.8217, 0.2643], ["O", 0.7729, 0.9541, 0.1174], ["Y", 0.6159, 0.4867, 0.5979], ["Zr", 0.1616, 0.4297, 0.5565], ["Y", 0.9262, 0.8076, 0.0902], ["Y", 0.9797, 0.6767, 0.3985], ["O", 0.9017, 0.9712, 0.3526], ["Y", 0.6908, 0.6371, 0.3271], ["O", 0.276, 0.382, 0.4361], ["O", 0.6215, 0.4616, 0.9881], ["Zr", 0.7501, 0.9064, 0.2936], ["O", 0.2985, 0.9428, 0.3634], ["O", 0.2764, 0.8459, 0.6039], ["Zr", 0.9739, 0.4663, 0.1459], ["O", 0.8545, 0.7482, 0.2622], ["Y", 0.3637, 0.6875, 0.515], ["O", 0.2423, 0.5737, 0.6003], ["O", 0.4758, 0.0057, 0.1766], ["Y", 0.3, 0.3302, 0.0496], ["Y", 0.2562, 0.1471, 0.7761], ["O", 0.8162, 0.5843, 0.4621], ["O", 0.5986, 0.2986, 0.2457], ["O", 0.6155, 0.7958, 0.2217], ["Y", 0.1451, 0.3106, 0.3012], ["Y", 0.0829, 0.6604, 0.9067], ["O", 0.7095, 0.6388, 0.6993], ["Y", 0.889, 0.6208, 0.6466], ["O", 0.4479, 0.1192, 0.4268], ["O", 0.2874, 0.9583, 0.8614], ["Y", 0.8647, 0.2607, 0.9232], ["O", 0.9383, 0.5844, 0.8214], ["O", 0.7473, 0.3481, 0.5193], ["O", 0.0546, 0.3036, 0.4801], ["O", 0.1233, 0.7608, 0.3266], ["Y", 0.3424, 0.524, 0.7557], ["Y", 0.3973, 0.8052, 0.8109], ["O", 0.2613, 0.0209, 0.121], ["O", 0.3297, 0.4895, 0.1532], ["O", 0.9262, 0.2637, 0.7398], ["O", 0.5687, 0.6216, 0.4736], ["O", 0.3294, 0.2667, 0.2323], ["Y", 0.1163, 0.0153, 0.9878], ["O", 0.0409, 0.8392, 0.9233], ["O", 0.7076, 0.1727, 0.8283], ["O", 0.9752, 0.1453, 0.0124], ["Y", 0.5452, 0.3214, 0.8631], ["Y", 0.4597, 0.5805, 0.0476], ["O", 0.4562, 0.6653, 0.6834], ["O", 0.5246, 0.7174, 0.9331], ["O", 0.5583, 0.97, 0.9142], ["O", 0.39, 0.4427, 0.9231], ["O", 0.4484, 0.162, 0.7865], ["Y", 0.1158, 0.8849, 0.6882], ["O", 0.1183, 0.3815, 0.1106], ["Y", 0.8587, 0.942, 0.5463], ["Y", 0.8971, 0.4084, 0.4165], ["O", 0.712, 0.4, 0.764], ["Y", 0.9061, 0.1186, 0.1828], ["O", 0.7837, 0.7239, 0.9918], ["Y", 0.4063, 0.2647, 0.5792], ["O", 0.2346, 0.3384, 0.6893], ["O", 0.9505, 0.2993, 0.2529], ["O", 0.8071, 0.4867, 0.2445], ["Y", 0.6391, 0.8338, 0.0271], ["O", 0.2796, 0.1118, 0.5906], ["O", 0.4822, 0.2226, 0.0249], ["Y", 0.0971, 0.9496, 0.3413], ["O", 0.4785, 0.4013, 0.6976], ["O", 0.5736, 0.5326, 0.2063], ["O", 0.4758, 0.8383, 0.4581], ["O", 0.8538, 0.4365, 0.0173], ["Zr", 0.3281, 0.0923, 0.2645], ["O", 0.5174, 0.3658, 0.4679], ["O", 0.7291, 0.8326, 0.4528], ["Y", 0.7528, 0.5691, 0.8839], ["O", 0.0902, 0.0578, 0.7632], ["O", 0.3564, 0.6307, 0.3394], ["Y", 0.0325, 0.1604, 0.6063], ["O", 0.157, 0.1263, 0.3092], ["O", 0.8524, 0.1314, 0.5636], ["O", 0.0467, 0.5142, 0.3075], ["Zr", 0.598, 0.0441, 0.7535], ["O", 0.041, 0.6303, 0.089], ["O", 0.2552, 0.6772, 0.8401], ["Y", 0.3957, 0.0529, 0.9895], ["O", 0.7007, 0.0801, 0.3049]]}, "run_times": ["r²SCAN and HSE06 on the channel's crystal in our DFT code (4 atoms): 11 s on 16 vCPUs (Intel Xeon).", "melt, quench and vibrations of the glass with PET-MAD, 6 runs (104 atoms): 812 to 2,100 s each on 4 vCPUs (AMD EPYC, Intel Xeon).", "r²SCAN relaxation of the glass in our DFT code, 6 runs (104 atoms): 89 to 534 s each on 16 vCPUs (AMD EPYC).", "levels of the glass in our DFT code, once with HSE06 and twice with dielectric-dependent PBE0, 6 runs (104 atoms): 220 to 393 s each on 16 vCPUs (AMD EPYC).", "melt and quench of the insulator on the channel with PET-MAD, 10 runs (281 atoms): 945 to 1,858 s each on 16 vCPUs (AMD EPYC, Intel Xeon).", "r²SCAN relaxation of the stack in our DFT code, 10 runs (371 atoms): 319 to 731 s each on 16 vCPUs (AMD EPYC, Intel Xeon)."]}